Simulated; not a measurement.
{"material": "amorphous Ho₀.₇Si₀.₃O₁.₄₁N₀.₁₆ on Ge", "family": "amorphous insulators on silicon, germanium and other cubic channels", "design": {"channel": "Ge", "host": "Ho", "guest": "Si", "share": 0.3, "nitrogen": 0.1}, "what": "one periodic stack of amorphous Ho₀.₇Si₀.₃O₁.₄₁N₀.₁₆ and Ge(001), with two interfaces", "formula": "Ho35Ge88N9O85Si15", "method": "A stack is periodic, with two abrupt interfaces on Ge(001), and has no native oxide, interlayer, hydrogen or fixed charge. The insulator has just enough extra anions to take the electrons of the faces' cut bonds. The insulator was melted and quenched between the faces by the learned potential PET-MAD, with every mass set to 25 u, under restraints that keep the channel whole, its back bonds free of anions, the anions apart and the film unpolarised. Then r²SCAN relaxed it for up to about eight steps at one k-point, with the channel's inner planes held, and lined up the two sides by the potentials at their atoms. The insulator's edges are medians over 6 cells of the glass alone, which PET-MAD quenched and r²SCAN relaxed. They are from PBE0 with 1/ε∞ of exact exchange, in one snapshot of PET-MAD's zero-point and 300 K vibrations. The channel's edges are HSE06's at r²SCAN's lattice, with the valence edge raised as spin–orbit coupling raises r²SCAN's. The code is our DFT code, but for the channel's lattice and spin–orbit shift and the glass's ε∞, which are VASP's.", "check_against_measurements": {"summary": "This method failed its check, against internal photoemission from one group on 12 channels and photoemission from seven groups on silicon. Between channels, a change in the insulator's conduction edge over the channel's valence edge was 0.68 eV off (root mean square), where 0.5 was allowed and predicting no change gives 0.70. A change of insulator was 0.69 eV off for electrons, against 0.64, and 0.87 for holes, against 0.92. Without silica, both were about twice as far off as predicting no change. Against internal photoemission, the conduction edges of insulators other than silica lay 0.5 eV too low on silicon, on average, and 0.5 eV too high on germanium. Barriers for holes were 0.7 eV too high on average, and Al₂O₃'s and HfO₂'s on silicon 0.9 to 2.3 eV too high. Nine of the alloy channels weren't compared, SiGe among them. The channel's gap, which the barrier for electrons subtracts, is unchecked, as are the density, the permittivity and the bonds.", "properties": {}}, "known_limit": "Where our DFT code holds a lanthanide's 4f shell in the core, it uses pslibrary's PAW files with an added f projector. That projector was set by agreement with VASP, so a repeat in VASP isn't wholly independent.", "caveats": ["The potential feels no long-range field, and it sets where the ions near the interface end up, and so the interface's dipole. Melting eight pairs again in r²SCAN moved their mean barriers by up to 0.7 eV, and the standard errors leave that out.", "A stack has a gap if r²SCAN gives it over 0.3 eV at its one k-point. The others are averaged in, and the mean is unsound if they are the majority.", "The learned potential treated Ho as Y. DFT has Ho with its 4f shell in the core, so the edges leave out any 4f levels.", "By our own rule, a cell is partly crystallised if its cations' strongest Bragg peak is over half a perfect crystal's. Glassy ones have 0.15 to 0.4 of it, and some lie between.", "The hybrid's gaps of these glasses can miss those of real films by about 2 eV either way. Silica's is 9.9 eV against a measured 8.9 (Afanas'ev and Stesmans, 2000)."], "this_stack": {"electron_barrier_ev": 3.055, "hole_barrier_ev": 1.918, "r2scan_gap_at_one_k_point_ev": 0.948}, "mean_of_all_stacks": {"electron_barrier_ev": 2.569, "hole_barrier_ev": 2.404, "percent_with_a_gap": 90.0}, "partly_crystallised": false, "strongest_bragg_peak_of_the_cations": 0.297, "mean_atom_of_the_channel_faces": {"bonds_to_insulator_anions": 2.0, "bonds_to_insulator_cations": 0.0, "bonds_along_the_face": 0.0, "share_with_under_four_bonds": 0.0}, "largest_force_left_ev_angstrom": 0.113, "quench_ps": 13.8, "structure_from_learned_potential": {"lattice_angstrom": [[11.361, 0.0, 0.0], [0.0, 11.361, 0.0], [0.0, 0.0, 33.335]], "sites_fractional": [["Ge", 0.0309, 0.0261, 0.4232], ["Ge", 0.2403, 0.2367, 0.4245], ["Ge", 0.0131, 0.5217, 0.4204], ["Ge", 0.2186, 0.7473, 0.4295], ["Ge", 0.5322, 0.0186, 0.4272], ["Ge", 0.7311, 0.2448, 0.4323], ["Ge", 0.5308, 0.5311, 0.433], ["Ge", 0.7444, 0.7375, 0.4184], ["Ge", 0.1304, 0.3758, 0.3828], ["Ge", 0.3851, 0.126, 0.3855], ["Ge", 0.128, 0.8799, 0.3805], ["Ge", 0.3746, 0.6298, 0.3913], ["Ge", 0.6245, 0.3821, 0.387], ["Ge", 0.8773, 0.1391, 0.3866], ["Ge", 0.6337, 0.885, 0.381], ["Ge", 0.8746, 0.6211, 0.3772], ["Ge", 0.0004, 0.2551, 0.3412], ["Ge", 0.2583, 0.0048, 0.3411], ["Ge", 0.0008, 0.7538, 0.3393], ["Ge", 0.2565, 0.5055, 0.3431], ["Ge", 0.5025, 0.255, 0.3426], ["Ge", 0.7605, 0.0089, 0.3411], ["Ge", 0.4985, 0.7531, 0.3437], ["Ge", 0.7464, 0.4943, 0.3397], ["Ge", 0.125, 0.125, 0.2982], ["Ge", 0.375, 0.375, 0.2982], ["Ge", 0.125, 0.625, 0.2982], ["Ge", 0.375, 0.875, 0.2982], ["Ge", 0.625, 0.125, 0.2982], ["Ge", 0.875, 0.375, 0.2982], ["Ge", 0.625, 0.625, 0.2982], ["Ge", 0.875, 0.875, 0.2982], ["Ge", 0.0, 0.0, 0.2556], ["Ge", 0.25, 0.25, 0.2556], ["Ge", 0.0, 0.5, 0.2556], ["Ge", 0.25, 0.75, 0.2556], ["Ge", 0.5, 0.0, 0.2556], ["Ge", 0.75, 0.25, 0.2556], ["Ge", 0.5, 0.5, 0.2556], ["Ge", 0.75, 0.75, 0.2556], ["Ge", 0.125, 0.375, 0.213], ["Ge", 0.375, 0.125, 0.213], ["Ge", 0.125, 0.875, 0.213], ["Ge", 0.375, 0.625, 0.213], ["Ge", 0.625, 0.375, 0.213], ["Ge", 0.875, 0.125, 0.213], ["Ge", 0.625, 0.875, 0.213], ["Ge", 0.875, 0.625, 0.213], ["Ge", 0.0, 0.25, 0.1704], ["Ge", 0.25, 0.0, 0.1704], ["Ge", 0.0, 0.75, 0.1704], ["Ge", 0.25, 0.5, 0.1704], ["Ge", 0.5, 0.25, 0.1704], ["Ge", 0.75, 0.0, 0.1704], ["Ge", 0.5, 0.75, 0.1704], ["Ge", 0.75, 0.5, 0.1704], ["Ge", 0.125, 0.125, 0.1278], ["Ge", 0.375, 0.375, 0.1278], ["Ge", 0.125, 0.625, 0.1278], ["Ge", 0.375, 0.875, 0.1278], ["Ge", 0.625, 0.125, 0.1278], ["Ge", 0.875, 0.375, 0.1278], ["Ge", 0.625, 0.625, 0.1278], ["Ge", 0.875, 0.875, 0.1278], ["Ge", 0.0072, 0.9937, 0.0814], ["Ge", 0.2532, 0.2497, 0.0823], ["Ge", 0.0065, 0.4999, 0.0878], ["Ge", 0.2462, 0.752, 0.0828], ["Ge", 0.5042, 0.9974, 0.0836], ["Ge", 0.7524, 0.2475, 0.0845], ["Ge", 0.4996, 0.5032, 0.0837], ["Ge", 0.7545, 0.7479, 0.0826], ["Ge", 0.1293, 0.3892, 0.0427], ["Ge", 0.3869, 0.128, 0.0393], ["Ge", 0.1388, 0.8787, 0.0332], ["Ge", 0.3762, 0.6324, 0.0409], ["Ge", 0.6335, 0.382, 0.0428], ["Ge", 0.8774, 0.1201, 0.0406], ["Ge", 0.6192, 0.8629, 0.039], ["Ge", 0.9005, 0.6275, 0.0433], ["Ge", 0.9904, 0.2732, 0.0042], ["Ge", 0.3028, 0.9807, 0.9921], ["Ge", 0.009, 0.7475, 0.9888], ["Ge", 0.2625, 0.5025, 0.9953], ["Ge", 0.527, 0.2507, 0.9974], ["Ge", 0.7275, 0.0127, 0.999], ["Ge", 0.4798, 0.756, 0.9917], ["Ge", 0.7926, 0.4813, 0.0055], ["Ho", 0.9284, 0.3, 0.9108], ["O", 0.8828, 0.5701, 0.6032], ["O", 0.4874, 0.843, 0.8576], ["O", 0.0775, 0.1905, 0.8098], ["O", 0.4896, 0.9312, 0.4682], ["Si", 0.8685, 0.0115, 0.8589], ["O", 0.577, 0.3652, 0.573], ["O", 0.0626, 0.0948, 0.5405], ["N", 0.6476, 0.5333, 0.902], ["O", 0.3511, 0.109, 0.532], ["O", 0.6147, 0.9247, 0.775], ["Ho", 0.9175, 0.8842, 0.7551], ["Ho", 0.1984, 0.01, 0.7874], ["O", 0.0275, 0.0685, 0.7418], ["O", 0.673, 0.5714, 0.732], ["O", 0.086, 0.6538, 0.4406], ["O", 0.9702, 0.9684, 0.4686], ["O", 0.2054, 0.5621, 0.7868], ["Ho", 0.3022, 0.4084, 0.7434], ["O", 0.1487, 0.1155, 0.4432], ["Ho", 0.6353, 0.1586, 0.9134], ["O", 0.7435, 0.9831, 0.945], ["O", 0.7173, 0.7569, 0.9193], ["O", 0.3885, 0.0478, 0.7965], ["O", 0.7745, 0.5888, 0.9681], ["O", 0.5319, 0.4748, 0.4812], ["O", 0.2752, 0.7817, 0.6775], ["Ho", 0.9299, 0.2283, 0.7687], ["O", 0.4601, 0.7969, 0.5356], ["O", 0.2797, 0.3064, 0.468], ["Ho", 0.4287, 0.2074, 0.5834], ["Si", 0.9068, 0.3725, 0.4941], ["O", 0.263, 0.5721, 0.9446], ["O", 0.1992, 0.82, 0.4766], ["Si", 0.5442, 0.6324, 0.7408], ["N", 0.5236, 0.7504, 0.7102], ["O", 0.8949, 0.9144, 0.5863], ["O", 0.5306, 0.2978, 0.9471], ["O", 0.4781, 0.088, 0.8846], ["O", 0.8785, 0.8913, 0.8875], ["N", 0.9553, 0.1207, 0.8771], ["Ho", 0.3865, 0.219, 0.8355], ["O", 0.3274, 0.5855, 0.61], ["O", 0.2727, 0.9738, 0.7229], ["O", 0.2724, 0.8338, 0.7955], ["Ho", 0.4293, 0.87, 0.7565], ["Ho", 0.1238, 0.4249, 0.829], ["O", 0.8167, 0.1316, 0.5702], ["Ho", 0.6302, 0.8606, 0.6646], ["O", 0.0627, 0.2437, 0.9587], ["O", 0.4256, 0.58, 0.8638], ["O", 0.7138, 0.5112, 0.831], ["Ho", 0.0695, 0.6312, 0.7454], ["O", 0.6397, 0.1209, 0.4461], ["Ho", 0.622, 0.8096, 0.5018], ["O", 0.8764, 0.366, 0.9791], ["O", 0.5285, 0.2773, 0.7386], ["Ho", 0.1975, 0.4519, 0.6094], ["N", 0.8716, 0.4261, 0.5406], ["O", 0.111, 0.287, 0.8808], ["Ho", 0.1141, 0.1425, 0.6898], ["N", 0.4015, 0.8761, 0.967], ["Ho", 0.5668, 0.0051, 0.8319], ["O", 0.2244, 0.9079, 0.5736], ["Si", 0.0864, 0.1584, 0.8574], ["Si", 0.025, 0.4236, 0.6905], ["O", 0.2769, 0.3325, 0.8003], ["Ho", 0.247, 0.2463, 0.9322], ["O", 0.5134, 0.676, 0.7868], ["O", 0.7292, 0.0504, 0.8638], ["O", 0.8921, 0.462, 0.88], ["O", 0.2742, 0.2507, 0.7029], ["O", 0.7346, 0.3653, 0.6352], ["Ho", 0.3288, 0.9061, 0.6263], ["O", 0.3566, 0.3277, 0.888], ["Ho", 0.8152, 0.5192, 0.776], ["Ho", 0.3564, 0.9291, 0.9004], ["O", 0.0017, 0.2951, 0.7107], ["O", 0.8099, 0.7792, 0.4643], ["O", 0.7657, 0.9317, 0.7142], ["Ho", 0.9023, 0.1126, 0.5087], ["Si", 0.7742, 0.9943, 0.5763], ["O", 0.9068, 0.693, 0.7713], ["Ho", 0.582, 0.666, 0.8505], ["O", 0.9006, 0.977, 0.8128], ["N", 0.0832, 0.8173, 0.7282], ["Si", 0.6634, 0.0018, 0.7377], ["N", 0.5747, 0.54, 0.6332], ["Ho", 0.4862, 0.6524, 0.58], ["O", 0.1538, 0.5755, 0.874], ["Ho", 0.4453, 0.177, 0.689], ["Si", 0.595, 0.3966, 0.6225], ["Si", 0.9514, 0.5414, 0.5609], ["O", 0.9817, 0.4194, 0.7857], ["O", 0.0645, 0.6846, 0.9434], ["O", 0.2692, 0.059, 0.9468], ["O", 0.9238, 0.5172, 0.7048], ["Si", 0.667, 0.6303, 0.9393], ["O", 0.0874, 0.504, 0.5624], ["Si", 0.7485, 0.4541, 0.8753], ["Ho", 0.0626, 0.0024, 0.597], ["O", 0.7589, 0.7335, 0.6473], ["Ho", 0.1965, 0.2268, 0.5206], ["O", 0.4381, 0.5374, 0.7263], ["O", 0.6761, 0.9616, 0.6083], ["O", 0.2698, 0.3067, 0.5759], ["O", 0.5516, 0.014, 0.7066], ["Ho", 0.754, 0.5563, 0.6673], ["N", 0.5314, 0.6437, 0.9586], ["O", 0.6209, 0.6633, 0.4433], ["O", 0.941, 0.6723, 0.5378], ["O", 0.3305, 0.3762, 0.9748], ["O", 0.3921, 0.0831, 0.6311], ["O", 0.5037, 0.2986, 0.641], ["O", 0.0147, 0.1581, 0.6312], ["Ho", 0.9925, 0.7767, 0.4868], ["O", 0.243, 0.7681, 0.8955], ["O", 0.7331, 0.3118, 0.889], ["N", 0.7788, 0.2988, 0.4809], ["Si", 0.812, 0.8619, 0.9289], ["O", 0.0103, 0.2754, 0.4939], ["O", 0.7114, 0.1282, 0.7536], ["O", 0.0274, 0.4024, 0.642], ["O", 0.6637, 0.652, 0.544], ["Ho", 0.2902, 0.6785, 0.8329], ["Ho", 0.3282, 0.9229, 0.5172], ["O", 0.6343, 0.1338, 0.9834], ["O", 0.1524, 0.4848, 0.7025], ["O", 0.4808, 0.7868, 0.6256], ["Ho", 0.8929, 0.2902, 0.6079], ["Ho", 0.6706, 0.4525, 0.5249], ["O", 0.5751, 0.2134, 0.813], ["Si", 0.1769, 0.6528, 0.9146], ["O", 0.9359, 0.486, 0.4648], ["O", 0.1475, 0.9583, 0.659], ["Ho", 0.4104, 0.6394, 0.6691], ["Si", 0.6337, 0.2484, 0.77], ["O", 0.7428, 0.9411, 0.5312], ["O", 0.21, 0.081, 0.8592], ["Ho", 0.4483, 0.474, 0.9191], ["Ho", 0.8034, 0.7365, 0.5855], ["O", 0.8943, 0.8345, 0.9676], ["Si", 0.1854, 0.8756, 0.6994], ["O", 0.7502, 0.3316, 0.7704]]}, "structure_after_r2scan": {"lattice_angstrom": [[11.361, 0.0, 0.0], [0.0, 11.361, 0.0], [0.0, 0.0, 33.335]], "sites_fractional": [["Ge", 0.0233, 0.0143, 0.425], ["Ge", 0.2329, 0.2261, 0.4272], ["Ge", 0.0055, 0.5106, 0.4212], ["Ge", 0.2085, 0.7364, 0.4294], ["Ge", 0.5252, 0.0061, 0.4296], ["Ge", 0.7236, 0.2323, 0.4333], ["Ge", 0.5266, 0.5205, 0.433], ["Ge", 0.7399, 0.7288, 0.4204], ["Ge", 0.1279, 0.3681, 0.3844], ["Ge", 0.3793, 0.1187, 0.3876], ["Ge", 0.1223, 0.8729, 0.3811], ["Ge", 0.3699, 0.6215, 0.3924], ["Ge", 0.6221, 0.3738, 0.3873], ["Ge", 0.8726, 0.1313, 0.3881], ["Ge", 0.6304, 0.8779, 0.3827], ["Ge", 0.8698, 0.6143, 0.3782], ["Ge", 0.9961, 0.2503, 0.3417], ["Ge", 0.2538, 0.0005, 0.3414], ["Ge", 0.9959, 0.7484, 0.3394], ["Ge", 0.2517, 0.5003, 0.3431], ["Ge", 0.4973, 0.2489, 0.3428], ["Ge", 0.7556, 0.0036, 0.3415], ["Ge", 0.4957, 0.7487, 0.3439], ["Ge", 0.7423, 0.4895, 0.3394], ["Ge", 0.125, 0.125, 0.2982], ["Ge", 0.375, 0.375, 0.2982], ["Ge", 0.125, 0.625, 0.2982], ["Ge", 0.375, 0.875, 0.2982], ["Ge", 0.625, 0.125, 0.2982], ["Ge", 0.875, 0.375, 0.2982], ["Ge", 0.625, 0.625, 0.2982], ["Ge", 0.875, 0.875, 0.2982], ["Ge", 0.0, 0.0, 0.2556], ["Ge", 0.25, 0.25, 0.2556], ["Ge", 0.0, 0.5, 0.2556], ["Ge", 0.25, 0.75, 0.2556], ["Ge", 0.5, 0.0, 0.2556], ["Ge", 0.75, 0.25, 0.2556], ["Ge", 0.5, 0.5, 0.2556], ["Ge", 0.75, 0.75, 0.2556], ["Ge", 0.125, 0.375, 0.213], ["Ge", 0.375, 0.125, 0.213], ["Ge", 0.125, 0.875, 0.213], ["Ge", 0.375, 0.625, 0.213], ["Ge", 0.625, 0.375, 0.213], ["Ge", 0.875, 0.125, 0.213], ["Ge", 0.625, 0.875, 0.213], ["Ge", 0.875, 0.625, 0.213], ["Ge", 0.0, 0.25, 0.1704], ["Ge", 0.25, 0.0, 0.1704], ["Ge", 0.0, 0.75, 0.1704], ["Ge", 0.25, 0.5, 0.1704], ["Ge", 0.5, 0.25, 0.1704], ["Ge", 0.75, 0.0, 0.1704], ["Ge", 0.5, 0.75, 0.1704], ["Ge", 0.75, 0.5, 0.1704], ["Ge", 0.125, 0.125, 0.1278], ["Ge", 0.375, 0.375, 0.1278], ["Ge", 0.125, 0.625, 0.1278], ["Ge", 0.375, 0.875, 0.1278], ["Ge", 0.625, 0.125, 0.1278], ["Ge", 0.875, 0.375, 0.1278], ["Ge", 0.625, 0.625, 0.1278], ["Ge", 0.875, 0.875, 0.1278], ["Ge", 0.0027, 0.9964, 0.082], ["Ge", 0.2507, 0.2508, 0.083], ["Ge", 0.0028, 0.5024, 0.0878], ["Ge", 0.2438, 0.7504, 0.0835], ["Ge", 0.5031, 0.9987, 0.0838], ["Ge", 0.7496, 0.2484, 0.0843], ["Ge", 0.4981, 0.5032, 0.0846], ["Ge", 0.7508, 0.7503, 0.0831], ["Ge", 0.1212, 0.3853, 0.043], ["Ge", 0.3822, 0.128, 0.0401], ["Ge", 0.1312, 0.8772, 0.035], ["Ge", 0.3709, 0.6264, 0.0419], ["Ge", 0.6257, 0.38, 0.0424], ["Ge", 0.8715, 0.1197, 0.0398], ["Ge", 0.6127, 0.8603, 0.0386], ["Ge", 0.8895, 0.6261, 0.0438], ["Ge", 0.9814, 0.2729, 0.0036], ["Ge", 0.2962, 0.9765, 0.9962], ["Ge", 0.9961, 0.7477, 0.992], ["Ge", 0.2573, 0.4921, 0.9965], ["Ge", 0.5187, 0.2496, 0.9969], ["Ge", 0.7172, 0.0139, 0.9996], ["Ge", 0.4702, 0.7502, 0.9926], ["Ge", 0.7827, 0.4808, 0.0056], ["Ho", 0.9123, 0.2973, 0.9093], ["O", 0.8721, 0.5529, 0.6048], ["O", 0.4645, 0.8326, 0.8599], ["O", 0.083, 0.1499, 0.8107], ["O", 0.4829, 0.9179, 0.471], ["Si", 0.8484, 0.0048, 0.858], ["O", 0.5638, 0.3408, 0.5733], ["O", 0.0514, 0.0812, 0.5435], ["N", 0.6315, 0.5316, 0.9009], ["O", 0.3372, 0.0869, 0.5343], ["O", 0.5875, 0.8988, 0.7782], ["Ho", 0.9017, 0.8636, 0.7558], ["Ho", 0.1852, 0.9895, 0.7831], ["O", 0.0145, 0.0463, 0.742], ["O", 0.6635, 0.5454, 0.7312], ["O", 0.0775, 0.6426, 0.4421], ["O", 0.9626, 0.954, 0.4706], ["O", 0.175, 0.569, 0.7932], ["Ho", 0.3016, 0.3745, 0.741], ["O", 0.14, 0.1042, 0.4453], ["Ho", 0.6199, 0.1535, 0.912], ["O", 0.7342, 0.9826, 0.946], ["O", 0.7055, 0.7566, 0.9221], ["O", 0.3628, 0.0408, 0.8005], ["O", 0.7615, 0.5833, 0.9673], ["O", 0.5277, 0.4648, 0.4814], ["O", 0.2657, 0.7609, 0.6783], ["Ho", 0.9245, 0.2026, 0.7731], ["O", 0.4446, 0.7715, 0.5363], ["O", 0.2713, 0.2894, 0.472], ["Ho", 0.4191, 0.1828, 0.5843], ["Si", 0.8987, 0.359, 0.4951], ["O", 0.2557, 0.5713, 0.9481], ["O", 0.1925, 0.8062, 0.4771], ["Si", 0.5351, 0.6077, 0.7398], ["N", 0.5142, 0.7255, 0.7093], ["O", 0.8812, 0.8944, 0.5891], ["O", 0.5219, 0.2967, 0.9468], ["O", 0.461, 0.0799, 0.8866], ["O", 0.8677, 0.8899, 0.8888], ["N", 0.9342, 0.1186, 0.8743], ["Ho", 0.3635, 0.2105, 0.836], ["O", 0.3153, 0.5605, 0.6111], ["O", 0.2602, 0.9524, 0.7226], ["O", 0.2626, 0.8196, 0.7952], ["Ho", 0.4144, 0.8404, 0.754], ["Ho", 0.1125, 0.4255, 0.8303], ["O", 0.8048, 0.1086, 0.5681], ["Ho", 0.6167, 0.8401, 0.6648], ["O", 0.0487, 0.2441, 0.9573], ["O", 0.4048, 0.574, 0.8643], ["O", 0.6972, 0.4998, 0.8296], ["Ho", 0.0569, 0.6155, 0.7451], ["O", 0.6305, 0.1109, 0.4484], ["Ho", 0.6056, 0.7831, 0.5029], ["O", 0.8657, 0.3647, 0.9801], ["O", 0.505, 0.2566, 0.7399], ["Ho", 0.1868, 0.4268, 0.6113], ["N", 0.861, 0.4104, 0.5417], ["O", 0.0896, 0.2837, 0.8787], ["Ho", 0.0972, 0.1213, 0.6896], ["N", 0.3892, 0.871, 0.9698], ["Ho", 0.5388, 0.9935, 0.8327], ["O", 0.2107, 0.8858, 0.5736], ["Si", 0.0739, 0.1474, 0.8594], ["Si", 0.0152, 0.3986, 0.6935], ["O", 0.261, 0.3305, 0.8002], ["Ho", 0.2287, 0.2326, 0.9293], ["O", 0.5036, 0.6546, 0.7853], ["O", 0.7078, 0.038, 0.8634], ["O", 0.8739, 0.4599, 0.881], ["O", 0.2633, 0.2219, 0.702], ["O", 0.7259, 0.343, 0.6345], ["Ho", 0.3162, 0.8818, 0.6256], ["O", 0.3419, 0.3228, 0.8882], ["Ho", 0.8032, 0.4927, 0.7758], ["Ho", 0.3381, 0.9281, 0.904], ["O", 0.9934, 0.2713, 0.7148], ["O", 0.8041, 0.7618, 0.4674], ["O", 0.7449, 0.9059, 0.7182], ["Ho", 0.8978, 0.1022, 0.5091], ["Si", 0.7596, 0.9744, 0.5797], ["O", 0.8945, 0.6713, 0.7711], ["Ho", 0.5596, 0.6558, 0.8485], ["O", 0.8794, 0.966, 0.812], ["N", 0.0676, 0.8002, 0.7271], ["Si", 0.6396, 0.9742, 0.7408], ["N", 0.5628, 0.5149, 0.634], ["Ho", 0.4734, 0.6275, 0.5808], ["O", 0.1381, 0.5691, 0.8791], ["Ho", 0.4336, 0.1488, 0.6882], ["Si", 0.5845, 0.372, 0.6227], ["Si", 0.9415, 0.5232, 0.5626], ["O", 0.9658, 0.3879, 0.791], ["O", 0.053, 0.6741, 0.9493], ["O", 0.2584, 0.0555, 0.9522], ["O", 0.9131, 0.4927, 0.7066], ["Si", 0.6536, 0.627, 0.9387], ["O", 0.0756, 0.4797, 0.5659], ["Si", 0.7315, 0.4493, 0.8746], ["Ho", 0.0491, 0.98, 0.5976], ["O", 0.7405, 0.7134, 0.6453], ["Ho", 0.1881, 0.2075, 0.5233], ["O", 0.4259, 0.5148, 0.7258], ["O", 0.6682, 0.9644, 0.6156], ["O", 0.2598, 0.282, 0.5792], ["O", 0.5286, 0.9843, 0.7092], ["Ho", 0.7431, 0.5362, 0.6658], ["N", 0.5195, 0.6375, 0.9595], ["O", 0.613, 0.6551, 0.4435], ["O", 0.9352, 0.6546, 0.5396], ["O", 0.3161, 0.3659, 0.9736], ["O", 0.3827, 0.0562, 0.6312], ["O", 0.4968, 0.271, 0.642], ["O", 0.9957, 0.1326, 0.6327], ["Ho", 0.9853, 0.7607, 0.4881], ["O", 0.2242, 0.7659, 0.8999], ["O", 0.7171, 0.307, 0.8888], ["N", 0.7716, 0.2848, 0.4821], ["Si", 0.8014, 0.8604, 0.9302], ["O", 0.0028, 0.2615, 0.4964], ["O", 0.6798, 0.1019, 0.757], ["O", 0.0188, 0.3745, 0.6449], ["O", 0.6496, 0.627, 0.5454], ["Ho", 0.2667, 0.678, 0.8377], ["Ho", 0.3181, 0.9019, 0.5182], ["O", 0.6246, 0.1332, 0.983], ["O", 0.143, 0.4585, 0.7065], ["O", 0.4693, 0.7628, 0.6256], ["Ho", 0.8835, 0.2686, 0.6079], ["Ho", 0.6594, 0.43, 0.5259], ["O", 0.5512, 0.2031, 0.8151], ["Si", 0.1633, 0.6476, 0.9189], ["O", 0.9306, 0.4714, 0.4658], ["O", 0.1386, 0.9383, 0.6581], ["Ho", 0.4003, 0.6161, 0.6689], ["Si", 0.6128, 0.2284, 0.7715], ["O", 0.7151, 0.8991, 0.5399], ["O", 0.1997, 0.0875, 0.8743], ["Ho", 0.432, 0.4673, 0.9189], ["Ho", 0.7901, 0.7166, 0.5839], ["O", 0.8847, 0.8352, 0.9693], ["Si", 0.1724, 0.8549, 0.6985], ["O", 0.7345, 0.3049, 0.7714]]}, "definitions": "The barrier for holes is the channel's valence edge less the insulator's, and that for electrons is the insulator's conduction edge less the channel's. By our own rule, the glass's valence edge passes over one filled level for every 20 anions, which in oxides usually puts it 0.2 to 0.7 eV under the highest, and with nitrogen can put it further. Its conduction edge passes over up to as many empty levels that are spread over fewer than ten atoms.", "run_times": ["r²SCAN and HSE06 on the channel's crystal in our DFT code (8 atoms): 44 s on 16 vCPUs (Intel Xeon).", "melt, quench and vibrations of the glass with PET-MAD, 6 runs (103 atoms): 984 to 1,941 s each on 4 vCPUs (AMD EPYC, Intel Xeon).", "r²SCAN relaxation of the glass in our DFT code, 6 runs (103 atoms): 131 to 362 s each on 16 vCPUs (AMD EPYC, Intel Xeon).", "levels of the glass in our DFT code, once with HSE06 and twice with dielectric-dependent PBE0, 6 runs (103 atoms): 192 to 350 s each on 16 vCPUs (AMD EPYC, Intel Xeon).", "melt and quench of the insulator on the channel with PET-MAD, 10 runs (232 atoms): 513 to 1,157 s each on 16 vCPUs (AMD EPYC, Intel Xeon).", "r²SCAN relaxation of the stack in our DFT code, 10 runs (232 atoms): 349 to 1,801 s each on 16 vCPUs (AMD EPYC, Intel Xeon)."]}